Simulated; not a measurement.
{"formula": "Sr3B2S6", "space_group": "C2/c", "property": "dielectric response", "method": {"name": "r²SCAN perturbation theory, at 0 K", "program": "dft", "known_error": "In our tests against measurements, in r²SCAN, electronic permittivities of main-group and closed-shell compounds were typically 4% too high (65 crystals), and static ones under 20 were 4% off (85, mostly measured at room temperature)."}, "notes": ["The indices and the reflectance, at normal incidence, hold well below the gap and above the vibrations, and the polarisability is by Clausius and Mossotti's relation. A single permittivity is a mean over directions, and the single index and the reflectance follow from the mean electronic permittivity. The principal indices are listed lowest first, and the birefringence is their spread.", "Tensors have x along a and y in the plane of a and b, and a Born tensor is that of the atom at its site's listed position, with a row for each direction of the field. An element's sites are numbered in the structure's order.", "The listed frequencies are harmonic, at Γ and transverse, with each degenerate set given once. Stability away from Γ wasn't calculated.", "The remaining notes are on the crystal's structure and ground state.", "The gap in r²SCAN is typically 20 to 30% too narrow, by our tests."], "structure": {"cell": {"a": 10.241, "b": 6.646, "c": 15.512, "beta": 102.3}, "sites": [["Sr", "4e", 0, 0.0192, 0.25], ["Sr", "8f", 0.1628, 0.4862, 0.5868], ["B", "8f", 0.1386, 0.3967, 0.8649], ["S", "8f", 0.0744, 0.2027, 0.9294], ["S", "8f", 0.111, 0.3416, 0.3923], ["S", "8f", 0.2218, 0.3069, 0.7801]], "relaxed_in": "r²SCAN", "starting_structure": "a measured one from the Crystallography Open Database"}, "values": {"static_permittivity": 9.01, "electronic_permittivity": 4.19, "ionic_permittivity": 4.82, "refractive_index": 2.05, "principal_refractive_indices": [1.925, 2.101, 2.111], "birefringence": 0.186, "reflectance_below_the_gap": 0.118, "electronic_polarisability_Å3_per_formula_unit": 31.7, "static_permittivity_tensor": [[9.07, 0, -0.01], [0, 8.79, 0], [-0.01, 0, 9.18]], "electronic_permittivity_tensor": [[4.01, 0, -0.35], [0, 4.46, 0], [-0.35, 0, 4.11]], "born_charges_e": [{"site": "Sr1", "mean": 2.5, "tensor": [[2.58, 0, 0.37], [0, 2.78, 0], [0.15, 0, 2.15]]}, {"site": "Sr2", "mean": 2.43, "tensor": [[2.52, 0.3, 0.05], [0.15, 2.15, -0.02], [0.14, -0.18, 2.63]]}, {"site": "B", "mean": 1.44, "tensor": [[0.83, -0.25, -1.21], [-0.27, 2.26, 0.29], [-1.19, 0.26, 1.21]]}, {"site": "S1", "mean": -1.68, "tensor": [[-1.52, 0, 0.29], [0.03, -1.88, 0.04], [0.23, 0.05, -1.65]]}, {"site": "S2", "mean": -1.75, "tensor": [[-1.35, -0.05, 0.14], [-0.02, -2.51, 0.04], [0.16, 0.07, -1.4]]}, {"site": "S3", "mean": -1.69, "tensor": [[-1.77, 0.13, 0.55], [0.14, -1.42, -0.08], [0.58, -0.09, -1.87]]}], "infrared_active_frequencies_cm-1": [64, 66, 83, 85, 91, 120, 125, 132, 136, 138, 143, 149, 156, 156, 164, 174, 182, 197, 275, 290, 311, 312, 448, 449, 471, 477, 794, 799, 860, 863], "permittivity_that_each_adds": [0.01, 0.1, 0.0, 0.15, 0.0, 0.03, 0.47, 0.97, 0.0, 0.92, 0.95, 0.02, 0.27, 0.18, 0.24, 0.06, 0.05, 0.04, 0.02, 0.04, 0.01, 0.02, 0.0, 0.0, 0.0, 0.0, 0.04, 0.08, 0.09, 0.05], "other_optical_frequencies_cm-1": [44, 59, 73, 75, 80, 83, 94, 115, 122, 127, 128, 139, 148, 152, 155, 157, 165, 170, 177, 177, 192, 275, 292, 311, 312, 450, 450, 467, 472, 794, 794, 863, 877], "highest_polar_longitudinal_frequency_cm-1": 888}, "ground_state": {"method": "r²SCAN", "program": "dft", "energy_above_hull_meV_per_atom": 0, "magnetic_order": "none"}, "notes_on_the_results": {"notes": ["Of the 4.82 that the ions add to the mean permittivity, 0.97 comes from the vibration at 132 cm⁻¹ (kinetic energy 54% S and 38% Sr), 0.95 from that at 143 cm⁻¹ (53% S and 41% Sr) and 0.92 from that at 138 cm⁻¹ (55% S and 38% Sr). The lowest vibration that adds 0.1 or more is at 66 cm⁻¹ (72% Sr and 26% S), and adds 0.10. The polar vibrations' mean frequency, weighted by what each adds and taken over inverse squares, is 136 cm⁻¹.", "The lowest optical vibration's kinetic energy is 53% Sr and 42% S, and the highest one's 85% B and 15% S.", "The structure's symmetry forbids piezoelectricity."]}, "run_times": {"this_property": ["r²SCAN DFPT Γ-point phonons, permittivity and Born charges with their ground state (22 atoms, 32 k-points, further k-points of its own for the field's response): 81 s on 16 vCPUs (AMD EPYC)."]}}